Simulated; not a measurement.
{"formula": "Ni2HfSb", "space_group": "P6_3/mmc", "property": "barrier to an atom's migration", "of": {"atom": "Ni", "mechanism": "interstitial", "path": "the easiest"}, "method": {"name": "r²SCAN in a supercell, on paths from nudged elastic bands in the learned potential PET-MAD", "program": "The DFT code, with UPET 0.3.1 and ASE 3.30 for the paths", "known_error": ""}, "notes": ["The barrier is the least energy, above the lowest form of one isolated interstitial, at which the hops that were found join into an endless path. The energy to make the interstitial, its binding to other defects, and zero-point motion are left out.", "The supercell has 72 atoms and repeats every 11.0 Å, with the crystal's lattice held. The interstitial is neutral, since the crystal is a metal.", "The potential's own figures, the hops' lengths and the size corrections come from structures that the learned potential PET-MAD relaxed and DFT didn't. The potential was trained on r²SCAN.", "Each energy has its own size correction, for the strain between the defect and its periodic copies, which the potential finds in a cell of 288 atoms.", "The search follows a limited number of forms and hops, and can miss a lower path.", "Fixed settings of the search for hops, unless a run says otherwise: BFGS relaxes the defect's forms to 0.015 eV/Å or for 150 steps, whichever comes first. Each hop is first relaxed halfway along, in up to 5 of the roomiest ways past the atoms in between. Only hops that may bear on a barrier, and a few more, get a band, by one of those ways. Another way gets one only if its middle lies below that band's top, so a lower way can be missed. A band starts with 5 to 9 images between its ends, and has springs of 1 eV/Å² and the improved tangent. FIRE moves it to 0.3 eV/Å or for 25 steps, and then, with its top image climbing and looser limits for the others, to 0.04 eV/Å or for 80 steps. A band that passes a resting place is split there. A top image that hasn't settled is then moved on its own, by BFGS. A hop is given up if its ends relax to other places, if over 0.12 eV/Å is left on its top image, or if an atom jumps over 2.2 Å between images. In a larger cell BFGS relaxes each form and saddle to 0.01 eV/Å or for 110 steps, with a saddle kept from moving along its unstable mode, or along its band if none is found. It counts as lost there if its fastest atom's distance to one of its 4 nearest neighbours changes by over 0.3 Å. Any band still running 120 minutes into the search is stopped, and so is any relaxation at 180 minutes.", "Fixed settings of the denser bands in PET-MAD: up to 12 hops that still have no saddle, and may decide the easiest path or the barrier that was asked for, get such bands from two starts, and keep the lower. Those have 7 to 35 images between their ends, whatever number the run has set, and springs of 5 eV/Å². FIRE moves them whole for up to 250 steps, and only then do their top images climb, by BFGS. They are given up 220 minutes into the search, and in this potential the search's other two limits on time are 180 minutes longer than usual.", "Fixed settings of DFT's correction of a hop: it takes up to 10 quasi-Newton steps, which start from the potential's force constants and move no atom over 0.2 Å. They end once the next is predicted to change the energy by under 0.02 eV, or 0.06 after the last that is allowed, and that change is added. A saddle whose first forces reach 0.15 eV/Å (rms) is also tested by a step off it, if any step is left.", "The values leave out spin–orbit coupling."], "caution": "The crystal's structure or ground state is in some doubt; see the notes after the results.", "structure": {"cell": {"a": 4.178, "c": 8.232}, "sites": [["Ni", "4f", "1/3", "2/3", 0.5966], ["Hf", "2c", "1/3", "2/3", 0.25], ["Sb", "2a", 0, 0, 0]], "relaxed_in": "r²SCAN", "starting_structure": "a calculated one from the Materials Project"}, "values": {"barrier_eV": 2.33, "path_crosses_the_crystal": "in the ab plane", "hops_calculated_in_DFT": [{"between": "two like interstitial sites", "atoms_move_in_step": false, "atoms_move_by_Å": [2.72, 2.72], "saddle_above_the_lowest_form_eV": 2.33}], "neighbours_of_the_atom_that_moves_fastest_at_the_saddle": {"at_the_limiting_saddle": "2 Sb at 2.33 to 2.68 Å, 1 Ni at 2.40 Å and 2 Hf at 2.42 Å", "nearest_other_atom_there": "Ni at 2.96 Å", "nearest_Sb_there_had_they_not_moved": "1.81 to 2.81 Å", "nearest_Sb_when_it_is_on_its_lattice_site": "3 at 2.54 Å"}, "size_correction_in_the_barrier_eV": -0.04, "by_the_learned_potential_alone": {"barrier_eV": 2.25, "energies_along_the_limiting_hop_without_size_correction_eV": [0.0, 0.32, 1.47, 2.29, 1.71, 1.21, 1.72, 2.29, 1.56, 0.47, 0.0]}}, "ground_state": {"method": "r²SCAN", "program": "dft", "energy_above_hull_meV_per_atom": 50, "magnetic_order": "none"}, "notes_on_the_results": {"notes": ["As the potential relaxes it, without DFT, the interstitial is at (0.00, 0.00, 0.25), with 2 Sb at 2.41 Å, 3 Hf at 2.54 Å and 6 Ni at 2.65 Å.", "In the potential, and before any correction for the cell's size, the limiting hop has a resting place on the way, 1.08 eV below the saddle.", "On the potential's interstitial and saddle, r²SCAN found forces of 0.08 eV/Å (rms). Relaxing them in r²SCAN moved atoms by up to 0.11 Å. That took 1 step for the interstitial and 1 step for the saddle.", "Of 8 candidate hops, the potential has a finished band for 7. With no correction for the cell's size, it has the limiting hop's top at 2.29 eV. The lowest hops that this calculation left to the potential are one of 4.18 Å along a, with its top at 3.14 eV; one in which 2 atoms move together, by 3.73 and 2.72 Å, at 3.73 eV. Those with no finished band include one of 5.86 Å along ⟨201⟩, whose roughly relaxed middle lies at 3.90 eV.", "Joining hops into one network in all three directions takes 3.32 eV, by a calculation that rests partly on structures which only the potential relaxed.", "In the supercell the potential has 2.29 eV for the saddle that limits its own easiest path, and on the same structures, with no atom moved, a second potential, PET-OMat, has 2.38 eV.", "The remaining notes are on the crystal's structure and ground state.", "Learned potentials relaxed some other structures of this formula and put them higher, and DFT didn't calculate them, so one may still be lower."]}, "run_times": {"this_property": ["The learned potential PET-MAD, relaxations and nudged elastic bands for an interstitial's hops, then single points of the smaller cell in PET-OMat (73 atoms, at least 7 paths, minima and saddles relaxed again with 289 atoms): 2.3 h on 16 vCPUs (AMD EPYC).", "The learned potential PET-MAD, finite-difference Hessian to precondition DFT's steps, 2 runs (73 atoms): 53 to 56 s each on 4 vCPUs (Intel Xeon).", "r²SCAN single point, 4 runs (73 atoms, 4×4×4 k-mesh): 1.7 to 6.5 min each on 16 vCPUs (AMD EPYC), summing to 16 min.", "Together these used 41 vCPU-hours."]}}